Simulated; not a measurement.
{"formula": "C8H16Au2N8Ni", "space_group": "C2/m", "property": "band gap and magnetic moments under pressure", "method": {"name": "r²SCAN+rVV10, from cells of slightly less and more volume with the shape and atoms relaxed, at 0 K", "program": "dft", "known_error": "In our tests of r²SCAN on nine mostly stiff crystals without moments, the gap's dE/d ln V was on average 1.0 eV from the measured one and its dE/dP 7 meV per GPa, though a soft crystal's error per GPa can be many times that, and those tests say nothing of a magnet's slopes."}, "notes": ["Its molecules, chains or layers are only weakly bound to one another, so the modulus, and any slope per GPa, is rough.", "The slopes leave out spin–orbit coupling, which can change them.", "The remaining notes are on the crystal's structure and ground state.", "Without a U, the gap in r²SCAN+rVV10 of a compound with moments on an open d shell can be several times too narrow.", "r²SCAN+rVV10 can choose the wrong magnetic order, or give one to a crystal that really has none."], "caution": "The crystal's structure or ground state is in some doubt; see the notes after the results.", "values": {"gap_slope_with_pressure_meV_per_GPa": -312, "gap_slope_with_log_volume_eV": 3.71, "least_direct_gap_slope_with_log_volume_eV": 3.71, "log_moment_slope_with_log_volume": 0.02, "hydrostatic_bulk_modulus_GPa": 11.9}, "structure": {"cell": {"a": 10.17, "b": 12.93, "c": 6.276, "beta": 120.55}, "sites": [["Ni", "2a", 0, 0, 0], ["Au", "2b", 0, 0.5, 0], ["Au", "2d", 0, 0.5, 0.5], ["C", "4h", 0, 0.3468, 0.5], ["C", "4i", 0.2837, 0, 0.9146], ["C", "8j", 0.085, 0.2152, 0.0926], ["N", "4h", 0, 0.2569, 0.5], ["N", "4i", 0.1627, 0, 0.8912], ["N", "8j", 0.1197, 0.121, 0.2443], ["H", "8j", 0.0842, 0.1322, 0.3681], ["H", "8j", 0.1188, 0.2856, 0.2045], ["H", "8j", 0.1479, 0.2115, -0.0056], ["H", "8j", 0.2344, 0.1093, 0.3431]], "relaxed_in": "r²SCAN+rVV10", "starting_structure": "a measured one from the Crystallography Open Database"}, "ground_state": {"method": "r²SCAN+rVV10", "program": "dft", "energy_above_hull_meV_per_atom": 154, "band_gap_eV": 1.5, "band_gap_with_spin_orbit_eV": 1.41, "magnetic_order": "ferromagnetic", "kind_of_order_is_decided_in_this_method": false}, "notes_on_the_results": {"notes": ["With 2% less and more volume (steps of 0.02 in ln V), and the shape and atoms relaxed, in the same magnetic order, the pressure changes by +0.26 and −0.22 GPa, which is a bulk modulus of 11.9 GPa. Each 1% of volume changes a by 0.03%, b by 0.17% and c by 0.46%, and the angles too.", "The r²SCAN+rVV10 gap changes by −74 meV when squeezed and by +74 meV when stretched, so dE/d ln V is 3.71 eV and dE/dP is −311.6 meV per GPa.", "The gap stays direct, so the least direct gap has nearly the same slope.", "The integral of the spin density's size, which is 0.06 μB per atom, changes by −0.05% when squeezed and by +0.05% when stretched, so d ln m/d ln V is 0.02. The net moment doesn't change.", "The remaining notes are on the crystal's structure and ground state.", "Its volume ends 7% smaller than in the measured structure from which it began. The calculation leaves out thermal and zero-point expansion.", "The magnetic order is undecided, since the lowest states are too close to rank with confidence."]}, "run_times": {"this_property": ["r²SCAN+rVV10 relaxation in a fixed cell, 9 runs (35 atoms, 120 k-points, spin-polarised): from 18 s (1 step) to 38 s (6 steps) on 16 vCPUs (AMD EPYC), summing to 4.0 min.", "r²SCAN+rVV10 single point with band energies, 3 runs (35 atoms, 120 k-points, bands at 48 k-points, spin-polarised): 14 to 18 s each on 16 vCPUs (AMD EPYC), summing to 50 s.", "Together these used 77 vCPU-minutes."]}}